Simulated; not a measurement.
{"material": "amorphous SiO₂/largely crystalline HfO₂ with an oxide layer of 75% Sr and 25% In", "family": "dipole layers between amorphous silica and largely crystalline hafnia", "design": {"dopant": "Sr", "codopant": "In", "share": 25}, "added_cations_1e14_per_cm2": {"In": 1.81, "Sr": 5.44}, "method": "Learned potentials made this structure. NEP89 quenched the two films, and PET-MAD relaxed them, and then, with every mass set to 25 u, melted the middle of the stack at 5000 K, held it at 3200 K for 4.5 ps, cooled it to 1400 K in 9 ps and then to 100 K, and relaxed it. r²SCAN at 500 eV (PAW, Γ point, dipole correction) then relaxed it for up to 12 steps, towards 0.12 eV/Å. Atoms tagged 0 stayed where the potentials put them, and those tagged 2 moved as one body. The undoped stacks' and crystalline oxides' values were calculated beforehand in the DFT code, with the same PAW files. A threshold shift is the vacuum step of a blank, which is the same stack with a layer of HfO₂, less this stack's.", "check_against_measurements": "This method missed its check: for six elements, differences between mean shifts were 0.32 V off, where 0.25 was allowed and predicting no change gives 0.44. That supports a large change's direction, and not its size. The other quantities are unchecked. No measured shift was compared for In. Measured with Sr alone, in other stacks: the most negative of five caps of unknown dose (Kirsch et al., Applied Physics Letters, 2008), whose shifts were 0.25 to 0.6 V in size (Sivasubramani et al., VLSI Symposium 2007).", "limits": "There is no silicon channel, gate metal or fixed charge, and the layer was put at the interface by hand. The potentials have no explicit long-range electrostatics. PET-MAD's energies favour large dipoles more than r²SCAN's do, so it probably exaggerates differences between layers. The slab's free faces can set its gap. The melt's height is fixed by an assumed volume for each oxide, which the added thickness mostly repeats.", "note": "This is one small glass. Its step scatters from glass to glass by 0.6 to 1.2 V, depending on the layer, so only the mean of many is a prediction. A state's shares are as the DFT code divides it among the atoms, and another division would give other shares.", "zero_of_the_shifts": "The blank only adds HfO₂ to HfO₂, which should shift nothing, yet its vacuum step lies 0.26 ± 0.05 V from that of the stack with no layer, for an unknown cause. So the zero of these shifts is unsure by about that much, and those from the blank were mostly more negative than the measured ones.", "threshold_shift_of_all_cells_V": {"mean": -1.067, "standard_error": 0.08, "cells": 127, "mean_from_the_stack_with_no_layer": -0.805}, "r2SCAN": {"vacuum_step_hafnia_less_silica_eV": 0.341, "slab_gap_eV": 3.56, "highest_filled_state_shares": {"O": 0.95, "Si": 0.0, "Hf": 0.05, "In": 0.0, "Sr": 0.0}, "lowest_empty_state_shares": {"O": 0.59, "Si": 0.04, "Hf": 0.1, "In": 0.21, "Sr": 0.06}, "threshold_shift_V": -1.981, "largest_force_left_eV_per_angstrom": 0.052, "dopants": {"In": {"effective_coordination_number": 4.69, "oxygen_bond_angstrom": 2.135, "share_of_its_oxygens_on_Si": 0.3, "share_of_its_oxygens_on_Hf": 0.9}, "Sr": {"effective_coordination_number": 5.38, "oxygen_bond_angstrom": 2.584, "share_of_its_oxygens_on_Si": 0.46, "share_of_its_oxygens_on_Hf": 0.61}}, "Si_O_Si_bridges": 43, "oxygens_on_one_Si": 10, "O_O_bonds": 0}, "HSE06_on_that_structure": {"vacuum_step_hafnia_less_silica_eV": 0.27, "slab_gap_eV": 4.627}, "structure_from_the_learned_potentials": {"cell_angstrom": [10.5, 10.5, 29.0], "elements": "O O Si O Si O Si O O O O Si O Si O O Si O O O O O O Si O O O O Si O O O Si Si Si O O Si O O Si O Si O O Si Si O O Si O Si Si O Si Si O O O O O O O O O O O Si O O Si Si O O Hf Hf O O O Hf Hf O O O O Hf Hf O Hf O Hf Hf O O O O O O O Hf Hf O O O O O O O O O Hf Hf O O O Hf Hf O O Hf O Hf O O O O Hf O Hf Hf O Hf Hf O O O O O Hf O Hf O O O In In O Sr O O O Sr Sr Sr O Sr Sr O O O O", "tags": "00001100111011010101000000110000100001011011001110101111010001100100101011122122111212212221211121221111211112211212122221222111222112221212122111111111111111111", "positions_angstrom": [[2.664, 7.051, 7.427], [5.564, 3.476, 7.898], [6.219, 0.589, 6.928], [2.446, 10.055, 8.838], [4.336, 4.084, 11.735], [4.772, 9.511, 14.251], [6.163, 3.412, 6.397], [1.375, 8.033, 5.394], [2.695, 9.146, 12.66], [6.69, 6.779, 10.105], [9.887, 7.875, 12.075], [8.824, 4.387, 7.216], [4.993, 5.571, 11.825], [5.735, 1.449, 12.094], [7.292, 1.156, 8.04], [0.633, 5.562, 11.16], [5.41, 6.345, 5.904], [4.079, 7.066, 9.804], [6.736, 7.254, 5.595], [0.289, 10.313, 9.99], [0.376, 8.959, 7.645], [8.032, 5.595, 7.895], [9.531, 3.603, 8.456], [0.558, 3.048, 8.478], [3.46, 4.846, 8.476], [6.916, 9.828, 6.193], [5.015, 2.872, 12.612], [6.279, 1.564, 10.542], [0.179, 8.973, 6.047], [4.008, 6.889, 5.21], [3.392, 2.081, 8.498], [5.607, 4.732, 5.58], [1.173, 4.069, 11.382], [7.649, 8.38, 6.386], [3.836, 6.4, 8.354], [9.908, 4.815, 6.075], [5.872, 1.86, 5.931], [9.459, 0.34, 10.72], [5.21, 6.528, 7.503], [1.136, 7.874, 9.969], [5.38, 4.381, 16.293], [7.77, 8.082, 7.996], [5.27, 6.91, 10.911], [9.295, 6.78, 9.76], [9.162, 8.438, 5.748], [3.307, 0.58, 7.876], [7.909, 6.802, 8.98], [8.039, 10.081, 10.294], [0.426, 3.094, 12.412], [0.934, 4.253, 5.969], [2.729, 4.114, 11.93], [4.21, 3.451, 8.762], [7.507, 1.066, 9.642], [4.146, 3.518, 15.766], [1.065, 9.197, 9.066], [4.3, 9.353, 12.739], [0.987, 2.714, 5.348], [4.622, 3.5, 10.28], [1.383, 4.032, 7.499], [1.86, 5.415, 5.336], [4.829, 0.07, 7.624], [1.195, 3.142, 9.978], [8.937, 1.753, 10.075], [2.594, 0.757, 6.421], [7.766, 3.491, 6.416], [6.755, 0.948, 13.176], [0.278, 0.039, 5.54], [2.464, 6.873, 5.807], [5.242, 8.222, 11.906], [0.528, 1.597, 7.729], [10.467, 7.056, 10.864], [1.073, 1.298, 6.2], [2.771, 10.208, 19.505], [0.074, 8.581, 15.727], [3.71, 5.346, 19.515], [2.584, 8.685, 23.369], [1.114, 8.688, 21.976], [2.165, 1.972, 18.433], [9.084, 8.696, 21.769], [2.586, 1.683, 23.369], [4.096, 8.641, 19.538], [1.46, 0.87, 14.072], [4.926, 6.889, 20.182], [1.438, 10.436, 23.79], [7.514, 2.105, 18.862], [2.585, 5.181, 23.367], [0.002, 3.434, 22.254], [10.281, 3.351, 20.236], [7.839, 5.186, 23.353], [3.883, 6.934, 23.739], [5.248, 6.935, 22.264], [10.253, 1.755, 13.822], [3.882, 10.434, 23.744], [2.551, 7.429, 15.468], [9.832, 0.708, 17.641], [9.812, 3.13, 15.235], [9.085, 1.685, 21.771], [4.958, 4.902, 17.876], [1.117, 5.184, 21.97], [5.246, 10.435, 22.266], [10.118, 5.073, 19.171], [9.768, 0.43, 12.273], [0.593, 8.743, 18.416], [10.2, 6.9, 20.107], [3.83, 8.689, 21.783], [7.694, 8.292, 15.178], [2.342, 9.954, 16.605], [1.916, 4.792, 19.068], [8.158, 5.277, 18.725], [6.36, 8.686, 21.97], [5.249, 3.434, 22.263], [9.342, 1.666, 19.585], [4.979, 1.444, 18.047], [6.362, 1.683, 21.977], [7.25, 0.441, 16.704], [0.004, 6.936, 22.252], [1.343, 0.123, 18.13], [9.135, 6.938, 23.722], [6.692, 10.433, 23.788], [7.837, 8.687, 23.355], [9.088, 5.187, 21.768], [8.617, 2.188, 16.582], [1.438, 3.435, 23.79], [9.134, 10.438, 23.732], [3.834, 1.682, 21.783], [8.432, 8.386, 17.918], [6.493, 0.132, 18.566], [0.046, 0.05, 20.106], [7.84, 1.684, 23.359], [10.5, 10.438, 22.256], [3.882, 3.431, 23.739], [8.798, 9.464, 16.241], [3.772, 1.568, 19.576], [6.362, 5.186, 21.969], [6.693, 3.439, 23.784], [1.441, 6.933, 23.785], [9.737, 3.21, 17.894], [9.133, 3.437, 23.724], [9.44, 8.77, 19.601], [3.834, 5.181, 21.783], [1.397, 7.479, 17.069], [1.116, 1.686, 21.974], [6.694, 6.937, 23.783], [5.146, 10.488, 20.193], [1.828, 9.293, 14.639], [6.62, 3.952, 18.875], [4.847, 3.499, 20.065], [5.163, 1.264, 15.465], [3.036, 7.246, 18.432], [6.79, 3.42, 16.542], [5.946, 5.691, 15.58], [4.944, 7.809, 15.965], [1.601, 3.668, 16.762], [2.065, 0.837, 11.614], [5.394, 8.985, 18.081], [8.282, 6.131, 16.35], [7.941, 9.123, 12.923], [0.216, 5.869, 17.276], [8.059, 10.332, 19.766], [4.49, 0.332, 11.938], [9.104, 0.643, 15.029]]}, "structure_after_r2SCAN": {"cell_angstrom": [10.5, 10.5, 29.0], "elements": "O O Si O Si O Si O O O O Si O Si O O Si O O O O O O Si O O O O Si O O O Si Si Si O O Si O O Si O Si O O Si Si O O Si O Si Si O Si Si O O O O O O O O O O O Si O O Si Si O O Hf Hf O O O Hf Hf O O O O Hf Hf O Hf O Hf Hf O O O O O O O Hf Hf O O O O O O O O O Hf Hf O O O Hf Hf O O Hf O Hf O O O O Hf O Hf Hf O Hf Hf O O O O O Hf O Hf O O O In In O Sr O O O Sr Sr Sr O Sr Sr O O O O", "tags": "00001100111011010101000000110000100001011011001110101111010001100100101011122122111212212221211121221111211112211212122221222111222112221212122111111111111111111", "positions_angstrom": [[2.664, 7.051, 7.427], [5.564, 3.476, 7.898], [6.219, 0.589, 6.928], [2.446, 10.055, 8.838], [4.383, 4.063, 11.731], [5.433, 9.284, 14.186], [6.163, 3.412, 6.397], [1.375, 8.033, 5.394], [3.065, 9.036, 12.867], [6.744, 6.677, 10.056], [9.946, 7.847, 12.054], [8.824, 4.387, 7.216], [5.048, 5.551, 11.81], [5.892, 1.485, 12.165], [7.292, 1.156, 8.04], [0.661, 5.526, 11.14], [5.41, 6.345, 5.904], [4.124, 7.051, 9.8], [6.736, 7.254, 5.595], [0.311, 10.278, 9.99], [0.376, 8.959, 7.645], [8.032, 5.595, 7.895], [9.531, 3.603, 8.456], [0.558, 3.048, 8.478], [3.46, 4.846, 8.476], [6.916, 9.828, 6.193], [5.09, 2.879, 12.6], [6.35, 1.586, 10.572], [0.179, 8.973, 6.047], [4.008, 6.889, 5.21], [3.392, 2.081, 8.498], [5.607, 4.732, 5.58], [1.218, 4.032, 11.38], [7.649, 8.38, 6.386], [3.836, 6.4, 8.354], [9.908, 4.815, 6.075], [5.872, 1.86, 5.931], [9.489, 0.321, 10.72], [5.21, 6.528, 7.503], [1.198, 7.856, 9.959], [5.923, 4.061, 16.377], [7.77, 8.082, 7.996], [5.349, 6.859, 10.871], [9.364, 6.796, 9.71], [9.162, 8.438, 5.748], [3.307, 0.58, 7.876], [7.957, 6.799, 8.971], [8.068, 10.074, 10.282], [0.481, 3.065, 12.412], [0.934, 4.253, 5.969], [2.777, 4.12, 11.917], [4.21, 3.451, 8.762], [7.544, 1.06, 9.648], [4.652, 3.23, 15.866], [1.074, 9.179, 9.064], [4.662, 9.266, 12.797], [0.987, 2.714, 5.348], [4.644, 3.486, 10.268], [1.383, 4.032, 7.499], [1.86, 5.415, 5.336], [4.829, 0.07, 7.624], [1.22, 3.136, 9.958], [8.988, 1.734, 10.055], [2.594, 0.757, 6.421], [7.766, 3.491, 6.416], [6.977, 1.061, 13.215], [0.278, 0.039, 5.54], [2.464, 6.873, 5.807], [5.444, 8.19, 11.798], [0.528, 1.597, 7.729], [10.519, 7.025, 10.848], [1.073, 1.298, 6.2], [3.428, 9.825, 19.384], [0.684, 8.349, 15.829], [4.305, 4.995, 19.582], [3.222, 8.315, 23.41], [1.752, 8.318, 22.016], [2.683, 1.672, 18.696], [9.723, 8.326, 21.809], [3.224, 1.313, 23.409], [4.735, 8.263, 19.589], [1.669, 0.797, 13.96], [5.567, 6.514, 20.217], [2.077, 10.066, 23.83], [8.142, 1.754, 18.889], [3.224, 4.811, 23.407], [0.64, 3.064, 22.294], [10.879, 3.003, 20.272], [8.477, 4.816, 23.394], [4.522, 6.564, 23.779], [5.886, 6.565, 22.304], [10.432, 1.647, 13.815], [4.52, 10.064, 23.784], [3.206, 7.475, 15.693], [10.404, 0.32, 17.668], [9.959, 2.967, 15.244], [9.723, 1.315, 21.812], [5.538, 4.588, 17.946], [1.755, 4.814, 22.011], [5.884, 10.065, 22.306], [10.724, 4.694, 19.186], [9.824, 0.398, 12.262], [1.31, 8.448, 18.402], [10.862, 6.537, 20.102], [4.469, 8.319, 21.824], [8.233, 7.969, 15.228], [2.957, 10.426, 16.421], [2.513, 4.462, 19.079], [8.776, 4.888, 18.691], [6.999, 8.316, 22.01], [5.888, 3.064, 22.303], [9.975, 1.302, 19.626], [5.568, 1.121, 18.155], [7.001, 1.313, 22.017], [7.776, 0.056, 16.78], [0.642, 6.566, 22.292], [1.951, -0.116, 18.118], [9.774, 6.568, 23.762], [7.331, 10.063, 23.828], [8.476, 8.317, 23.395], [9.727, 4.817, 21.809], [9.088, 1.841, 16.681], [2.076, 3.065, 23.83], [9.772, 10.068, 23.772], [4.473, 1.312, 21.823], [9.141, 7.98, 17.942], [7.091, -0.207, 18.662], [0.696, -0.302, 20.131], [8.478, 1.314, 23.399], [11.138, 10.068, 22.296], [4.521, 3.061, 23.779], [9.355, 9.121, 16.307], [4.359, 1.194, 19.675], [7.001, 4.816, 22.009], [7.332, 3.069, 23.825], [2.079, 6.563, 23.825], [10.384, 2.793, 17.907], [9.771, 3.067, 23.765], [10.122, 8.413, 19.621], [4.473, 4.811, 21.823], [2.015, 7.064, 17.194], [1.755, 1.316, 22.014], [7.333, 6.567, 23.823], [5.755, 10.108, 20.25], [2.278, 9.268, 14.824], [7.209, 3.61, 18.944], [5.464, 3.136, 20.115], [5.515, 0.938, 15.679], [3.625, 6.872, 18.532], [7.276, 3.056, 16.645], [6.511, 5.339, 15.623], [5.665, 7.537, 15.944], [2.238, 3.232, 16.856], [2.247, 0.589, 11.654], [6.01, 8.639, 18.116], [8.928, 5.654, 16.246], [8.103, 9.143, 13.114], [0.828, 5.457, 17.24], [8.702, 9.949, 19.786], [4.716, 0.285, 12.066], [9.539, 0.358, 15.072]]}, "run_times": ["melt and quench of 2 cells with the learned potential PET-MAD, 64 runs (161 atoms): 3,834 to 8,552 s each on 4 vCPUs (AMD EPYC).", "r²SCAN relaxation, 128 runs (161 atoms): 103 to 1,333 s each on 16 vCPUs (AMD EPYC, Intel Xeon).", "HSE06 single point, 4 runs (161 atoms): 414 to 574 s each on 16 vCPUs (AMD EPYC)."]}